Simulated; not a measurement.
{"formula": "Sc4Zn2GaAl", "space_group": "R-3m", "property": "relaxed structure and formation energy", "method": {"name": "r²SCAN", "program": "dft", "known_error": "On alloys and other crystals with few anions or none in our tests, it missed measured formation enthalpies by 0.05 eV per atom and volumes by 1.5% on average. Its competing phases and elements may have used one too. Put on one zero, their energies agreed within 0.13 meV per atom in nine of ten, but about one magnetic run in fifty ended in another state."}, "notes": ["A learned potential took the relaxation's first steps, and DFT finished it. No distortion of lower symmetry was looked for, except any that an order of spins or orbitals brings, so the crystal may be unstable against one.", "The hull is built from a list of measured and predicted phases of these elements, in the same method. Most of those were relaxed by a learned potential and then loosely by DFT, which in a few left the potential's cell as it was.", "In our tests the cohesive energies of 22 transition metals missed by 0.4 eV per atom on average, and a compound carries its elements' errors in proportion.", "The states at the Fermi level are averaged over about 0.1 eV.", "A label such as Sc1 counts that element's sites, in the structure's order.", "Our list of phases has no other structure of this formula, so none was compared."], "values": {"formation_energy_eV_per_atom": -0.507, "energy_above_hull_meV_per_atom": 0, "cohesive_energy_eV_per_atom": 3.69, "band_gap_eV": 0.0, "states_at_fermi_level_per_eV_per_atom": 0.61, "unenhanced_sommerfeld_coefficient_mJ_per_K2_per_mol_of_atoms": 1.44, "density_g_per_cm3": 4.52, "volume_Å3_per_atom": 18.68, "magnetic_order": "none", "dimensions_of_bonding": 3, "is_polar": false, "nearest_neighbours_Å": {"Sc–Zn": 2.84, "Sc–Ga": 2.85, "Sc–Al": 2.91}, "neighbours": {"Sc1": "4 Zn (1 at 2.84 and 3 at 2.85 Å), 1 Ga at 2.85 Å, 3 Al at 2.91 Å and 6 Sc (3 at 3.34 and 3 at 3.40 Å)", "Sc2": "3 Ga at 2.88 Å, 1 Al at 2.94 Å, 4 Zn (3 at 2.94 and 1 at 2.96 Å) and 6 Sc (3 at 3.30 and 3 at 3.34 Å)", "Zn": "8 Sc at 2.84 to 2.96 Å and 3 Al at 3.29 Å", "Ga": "8 Sc (2 at 2.85 and 6 at 2.88 Å) [cube]", "Al": "8 Sc (6 at 2.91 and 2 at 2.94 Å) and 6 Zn at 3.29 Å"}, "shortest_distances_of_other_pairs_Å": {"Zn–Ga": 3.4}, "lowest_mixture_of_other_formulas": [{"formula": "Sc4Zn3Al", "space_group": "R-3m", "share_of_atoms": 0.5, "formation_energy_eV_per_atom": -0.428, "structure_is_from": "Alexandria"}, {"formula": "Sc3Ga2", "space_group": "I4/mcm", "share_of_atoms": 0.312, "formation_energy_eV_per_atom": -0.643, "structure_is_from": "the Materials Project"}, {"formula": "ScZnAl", "space_group": "P6_3mc", "share_of_atoms": 0.188, "formation_energy_eV_per_atom": -0.489, "structure_is_from": "our own calculations"}], "energy_above_that_mixture_meV_per_atom": 0}, "structure": {"cell": {"a": 4.725, "c": 23.191}, "sites": [["Sc", "6c", 0, 0, 0.123], ["Sc", "6c", 0, 0, 0.3734], ["Zn", "6c", 0, 0, 0.2457], ["Ga", "3a", 0, 0, 0], ["Al", "3b", 0, 0, 0.5]], "relaxed_in": "r²SCAN", "before_relaxation": {"source": "a calculated one from the Alexandria database", "space_group": "R-3m", "cell": {"a": 4.748, "c": 23.295}, "sites": [["Sc", "6c", 0, 0, 0.1234], ["Sc", "6c", 0, 0, 0.3737], ["Zn", "6c", 0, 0, 0.2467], ["Ga", "3a", 0, 0, 0], ["Al", "3b", 0, 0, 0.5]]}}, "notes_on_the_results": {"notes": ["The formation energy is relative to hcp Sc (ferromagnetic in r²SCAN, unlike the real metal; the moments lower that metal by about 40 meV per Sc atom), hcp Zn, α-Ga and fcc Al.", "No lower state came from starting with parallel or opposed spins. The first, coarse run had moments, which died in the relaxation."]}, "run_times": {"relaxation_and_ground_state": ["The learned potential PET-MAD, first guess at the structure, which DFT may not use (8 atoms): 7 s on 4 vCPUs (AMD EPYC).", "r²SCAN single point, 9 runs: from 7 s (8 atoms, 64 k-points, spin-polarised) to 30 s (16 atoms, 128 k-points, spin-polarised, light settings) on 4 vCPUs (AMD EPYC), summing to 2.3 min.", "r²SCAN single point, 2 runs (16 atoms, 128 k-points, spin-polarised, light settings): 17 s each on 16 vCPUs (AMD EPYC).", "r²SCAN relaxation, 2 runs (8 atoms, 256 k-points, spin-polarised, 5 steps): 15 s each on 16 vCPUs (AMD EPYC).", "r²SCAN single point with band energies (8 atoms, 338 k-points, bands at 154 k-points): 7 s on 16 vCPUs (AMD EPYC).", "Together these used 29 vCPU-minutes."]}}